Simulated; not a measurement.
{"formula": "Sr6RhAu3", "space_group": "P2_1/c", "property": "plasma frequency and Fermi velocity", "method": {"name": "r²SCAN", "program": "The DFT code and BoltzTraP2 26.3.1", "known_error": "In our tests on 28 metals, its plasma frequencies missed the measured ones by 13% in the median and were mostly too high, most of all in the magnets Fe and FeSn, at 1.7 and 2.6 times the measured."}, "notes": ["BoltzTraP2 interpolated the bands from 1740 irreducible k-points. The sums over the Fermi surface are at 300 K, without spin–orbit coupling. The plasma frequency is Drude's, unscreened. All electrons are taken to have one mean free path λ, which isn't calculated. Correlations that make electrons heavier are left out."], "structure": {"cell": {"a": 7.548, "b": 8.236, "c": 13.141, "beta": 122.78}, "sites": [["Sr", "4e", 0.0876, 0.0531, 0.2434], ["Sr", "4e", 0.2372, 0.6904, 0.0745], ["Sr", "4e", 0.382, 0.1713, 0.0645], ["Rh", "2a", 0, 0, 0], ["Au", "2d", 0.5, 0, 0.5], ["Au", "4e", 0.3072, 0.1091, 0.7588]], "relaxed_in": "r²SCAN", "starting_structure": "a calculated one from the Alexandria database"}, "values": {"plasma_frequency_eV": 1.56, "rms_fermi_velocity_1e5_m_per_s": 2.62, "resistivity_times_mean_free_path_1e-16_ohm_m2": 56.8, "lowest_plasma_frequency_eV": 1.33, "highest_plasma_frequency_eV": 1.83, "resistivity_times_mean_free_path_along_best_axis_1e-16_ohm_m2": 44.0, "resistivity_times_mean_free_path_along_worst_axis_1e-16_ohm_m2": 77.5}, "ground_state": {"method": "r²SCAN", "program": "dft", "energy_above_hull_meV_per_atom": 38, "magnetic_order": "none"}, "notes_on_the_results": {"notes": ["The plasma frequency is 1.83 eV along b, 1.49 at 7° from c and 1.33 at 7° from the normal to the bc plane, with a root mean square of 1.56. On their own k-mesh, these sums have 0.47 states per eV and atom at the Fermi level.", "The resistivity times λ is 44.0 × 10⁻¹⁶ Ω m² along b, 58.1 at 14° from c and 77.5 at 14° from the normal to the bc plane, with a harmonic mean of 56.8."]}, "run_times": {"this_property": ["r²SCAN single point with band energies, 11 runs (20 atoms, 72 k-points): from 24 s (bands at 39 k-points) to 2.7 min (bands at 320 k-points) on 16 vCPUs, summing to 16 min.", "BoltzTraP2, band interpolation and Boltzmann transport, 5 runs (20 atoms, 12 bands): from 3 s (39 irreducible k-points) to 17 s (1,740 irreducible k-points) on 4 vCPUs (AMD EPYC), summing to 32 s.", "Together these used 4.4 vCPU-hours."]}}